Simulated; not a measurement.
{"formula": "Ni2O(PO4)", "space_group": "I4_1/amd", "property": "surface energy and work function", "of": {"face": "(1 0 1)", "terminations": ["half a plane of O, with O at 0.36 Å and 3 Ni at 0.96 Å beneath it as cut", "half a plane of O, with 3 O at 0.52 Å beneath it as cut"]}, "method": {"name": "r²SCAN on a slab", "program": "dft", "known_error": "In our r²SCAN tests on four faces of Fe and Ni, work functions were 0.25 to 1.0 eV too low, and Fe's mean surface energy matched measurement; other magnets' are untested."}, "notes": ["The slab was started in the crystal's magnetic order, and no other was tried at the face.", "The surface stress is rough: in our test on one face of a metal, it went from 0.8 to 1.9 N/m with the mesh and the thickness.", "The moments are sizes, for each element's outermost atoms, however deep those lie. Each is within a sphere whose radius is about 0.4 of its atom's shortest bond, so a change in that bond at the face changes the value by that alone.", "The cut leaves half of one plane on each side, and a face that ends in a whole plane can have very different values.", "The cut breaks 17.6 Ni–O (1.98 to 2.00 Å) and 1.5 P–O (1.53 Å) bonds per nm², for the two new faces together.", "The slab's two sides differ, so its energy and stress are their means, and any pair of numbers is in the order of the terminations.", "The slab's atoms weren't shaken in DFT, so any distortion that orders the orbitals at the face may have been missed. In our tests with a U on six faces whose ions have a choice of orbitals, shaking lowered two surface energies, by 12 and 23%.", "The slab is bare and stoichiometric. A learned potential (PET-OMat) chose its cut and starting positions, from which r²SCAN relaxed it, with its middle held. A reconstruction may have been missed, and no other thickness was tried.", "The remaining notes are on the crystal's structure and ground state.", "Without a U, r²SCAN can turn an insulating oxide or halide with moments into a metal.", "r²SCAN can give a metal moments that are too large, or that the real one lacks, and can choose the wrong order."], "caution": "Some of these results are doubtful; see the notes after them.", "structure": {"origin_choice": 2, "cell": {"a": 5.288, "c": 11.772}, "sites": [["Ni", "8c", 0, 0, 0], ["P", "4b", 0, 0.25, 0.375], ["O", "4a", 0, 0.75, 0.125], ["O", "16h", 0, 0.0051, 0.3054]], "relaxed_in": "r²SCAN", "starting_structure": "a calculated one from the Materials Project", "slab": {"atoms": 96, "thickness_A": 14.5, "surface_cell": {"a": 6.97, "b": 10.22, "gamma": 106.8}}}, "values": {"mean_surface_energy_J_per_m2": 1.62, "work_function_eV": [5.65, 8.13], "mean_tensile_surface_stress_averaged_over_directions_N_per_m": 1.2, "outer_atoms_move_out_from_slab_middle_A": [{"O": -0.22}, {"O": -0.25}], "moment_within_spheres_of_topmost_atoms_μB": [{"Ni": {"least": 0.88, "greatest": 1.57}}, {"Ni": 1.67}], "their_moment_within_spheres_in_the_crystal_μB": [{"Ni": 1.4}, {"Ni": 1.4}]}, "ground_state": {"method": "r²SCAN", "program": "dft", "energy_above_hull_meV_per_atom": 0, "magnetic_order": "antiferromagnetic", "kind_of_order_is_decided_in_this_method": false}, "notes_on_the_results": {"notes": ["In r²SCAN+U (U = 2.4 eV on Ni) the crystal is a metal. Here it's relaxed and cut without the U, which our slabs keep only for closed shells, or for magnets with a clear gap. The slab's d or f electrons may still have settled in other orbitals than the crystal's, which isn't checked directly.", "Another cut of this face gives 1.68 J/m², as the mean of its two sides.", "The remaining notes are on the crystal's structure and ground state.", "The magnetic order is undecided, since the lowest states are too close to rank with confidence."]}, "run_times": {"this_property": ["The learned potential PET-OMat, first guess at the structure, which DFT may not use (16 atoms): 9 s on 4 vCPUs (AMD EPYC).", "The learned potential PET-OMat, screening and relaxations of candidate slabs, 3 runs (at most 96 atoms): from 87 s (1 face) to 9.4 min (12 faces) on 16 vCPUs (AMD EPYC), summing to 15 min.", "r²SCAN relaxation in a fixed cell, 5 runs (spin-polarised, cell with vacuum): from 2.0 min (32 atoms, 49 k-points, 7 steps) to 13 min (64 atoms, 28 k-points, 11 steps) on 16 vCPUs, summing to 38 min.", "r²SCAN single point, 6 runs (spin-polarised): from 52 s (16 atoms, 1,386 k-points) to 21 min (64 atoms, 66 k-points, cell with vacuum) on 16 vCPUs, summing to 49 min.", "r²SCAN single point, 3 runs (spin-polarised): from 5 s (16 atoms, 1,232 k-points) to 9 s (32 atoms, 121 k-points, cell with vacuum) on one H100 GPU, summing to 20 s.", "r²SCAN single point with band energies (32 atoms, 121 k-points, bands at 38 k-points, spin-polarised, cell with vacuum): 3.8 min on 16 vCPUs (AMD EPYC).", "Together these used 28 vCPU-hours and 20 s of an H100.", "These runs were for 5 cuts of its faces together."]}}